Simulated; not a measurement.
{"formula": "K3SrNp2O9", "space_group": "P-3m1", "property": "relaxed structure and formation energy", "method": {"name": "r²SCAN", "program": "dft", "known_error": "On compounds of Pa to Cm in our tests, with or without rVV10, it missed over 50 measured formation enthalpies by 0.07 to 0.08 eV per atom and 147 volumes by 2.2% on average."}, "notes": ["A learned potential took the relaxation's first steps, and DFT finished it. No distortion of lower symmetry was looked for, except any that an order of spins or orbitals brings, so the crystal may be unstable against one.", "The values with spin–orbit coupling rest on a further run, with no atom moved and the spins started along c. All the others leave it out. With Pa to Cm we haven't tested the coupling's effect on the formation energy against measurement, and it can differ much between functionals and between programs.", "The hull is built from a list of measured and predicted phases of these elements, in the same method. Most of those were relaxed by a learned potential and then loosely by DFT, which in a few left the potential's cell as it was.", "In our tests the cohesive energies of Th to Cm missed by up to 1 eV per atom.", "The states at the Fermi level are averaged over about 0.1 eV.", "A label such as K1 counts that element's sites, in the structure's order.", "The formation energy is relative to bcc K, fcc Sr (ferromagnetic in r²SCAN, unlike the real metal; the moments lower that metal by about 8 meV per Sr atom), α-Np and O₂ molecules.", "Our list of phases has no other structure of this formula, so none was compared.", "A partly filled 5f shell has several states in r²SCAN, and a calculation can end in one that is up to 0.1 eV per atom above the lowest, with another gap and another ranking of the magnetic orders.", "The moments on neptunium are the spins alone, without the orbital moment, which opposes the spin and is usually as large or larger. The real moments on neptunium, and their order, may be quite different, or they may vanish.", "Neptunium has no stable isotope, so this crystal is radioactive.", "r²SCAN can give a metal moments that are too large, or that the real one lacks, and can choose the wrong order."], "values": {"formation_energy_eV_per_atom": -2.721, "energy_above_hull_meV_per_atom": 61, "cohesive_energy_eV_per_atom": 5.3, "band_gap_eV": 0.0, "states_at_fermi_level_per_eV_per_atom": 0.74, "unenhanced_sommerfeld_coefficient_mJ_per_K2_per_mol_of_atoms": 1.76, "density_g_per_cm3": 5.55, "volume_Å3_per_atom": 16.42, "magnetic_order": "antiferromagnetic", "kind_of_order_is_decided_in_this_method": true, "net_moment_μB_per_formula_unit": 0.0, "formation_energy_with_spin_orbit_eV_per_atom": -2.767, "band_gap_with_spin_orbit_eV": 0.0, "states_at_fermi_level_with_spin_orbit_per_eV_per_atom": 0.74, "dimensions_of_bonding": 3, "is_polar": false, "nearest_neighbours_Å": {"Np–O": 1.96, "Sr–O": 2.43, "K–O": 3.02}, "neighbours": {"K1": "12 O (6 at 3.02 and 6 at 3.06 Å) [KO₁₂ cuboctahedron]", "K2": "12 O (6 at 3.08, 3 at 3.11 and 3 at 3.13 Å) [KO₁₂ cuboctahedron]", "Sr": "6 O at 2.43 Å [SrO₆ octahedron]", "Np": "6 O (3 at 1.96 and 3 at 2.14 Å) [NpO₆ octahedron]", "O1": "2 Np at 2.14 Å (180° apart) and 4 K (2 at 3.06 and 2 at 3.11 Å)", "O2": "1 Np at 1.96 Å, 1 Sr at 2.43 Å and 4 K (1 at 3.02, 2 at 3.08 and 1 at 3.13 Å)"}, "shortest_distances_of_other_pairs_Å": {"K–Np": 3.74, "K–Sr": 3.74}, "lowest_mixture_of_other_formulas": [{"formula": "K2NpO4", "space_group": "I4/mmm", "share_of_atoms": 0.7, "formation_energy_eV_per_atom": -2.722, "structure_is_from": "the Materials Project"}, {"formula": "Sr2NpO5", "space_group": "P2_1/c", "share_of_atoms": 0.267, "formation_energy_eV_per_atom": -3.284, "structure_is_by_analogy": true}, {"formula": "O2", "space_group": "C2/m", "share_of_atoms": 0.033, "formation_energy_eV_per_atom": -0.028, "structure_is_from": "the Materials Project"}], "energy_above_that_mixture_meV_per_atom": 61}, "structure": {"cell": {"a": 6.129, "c": 7.571}, "sites": [["K", "1a", 0, 0, 0], ["K", "2d", "1/3", "2/3", 0.3385], ["Sr", "1b", 0, 0, 0.5], ["Np", "2d", "1/3", "2/3", 0.8419], ["O", "3e", 0.5, 0, 0], ["O", "6i", 0.1824, 0.8176, 0.6937]], "relaxed_in": "r²SCAN", "before_relaxation": {"source": "a calculated one from the Alexandria database", "space_group": "P-3m1", "cell": {"a": 6.195, "c": 7.649}, "sites": [["K", "1a", 0, 0, 0], ["K", "2d", "1/3", "2/3", 0.3382], ["Sr", "1b", 0, 0, 0.5], ["Np", "2d", "1/3", "2/3", 0.8426], ["O", "3e", 0.5, 0, 0], ["O", "6i", 0.1827, 0.8173, 0.6941]]}}, "notes_on_the_results": {"notes": ["Through its 6 O, Sr shares corners with 6 Np. Through its 6 O, Np shares corners with 3 Sr and 3 Np (Np–O–Np 180°). That count leaves out K.", "Any gap is under 0.05 eV. Its Fermi level lies less than 0.1 eV above a gap of about 0.8 eV, with 1 electron between them for every 15 atoms, and less than 0.1 eV below a gap of about 1.4 eV, with 1 hole between them for every 15 atoms. r²SCAN puts the filled 5f levels of neptunium too high and the empty ones too low, which can close a gap. Such salts are usually insulators, so the real crystal may well have a gap."]}, "run_times": {"relaxation_and_ground_state": ["The learned potential PET-OMat, first guess at the structure, which DFT may not use (15 atoms): 8 s on 4 vCPUs (Intel Xeon).", "r²SCAN single point, 6 runs (15 atoms): from 6 s (144 k-points, light settings) to 2.6 min (144 k-points, spin-polarised, light settings) on 4 vCPUs, summing to 3.9 min.", "r²SCAN single point, 24 runs (spin-polarised): from 12 s to 5.7 min (both of those: 30 atoms, 72 k-points, light settings) on 16 vCPUs, summing to 30 min.", "r²SCAN relaxation (15 atoms, 144 k-points, spin-polarised, 5 steps): 62 s on 16 vCPUs (Intel Xeon).", "r²SCAN single point with band energies (15 atoms, 448 k-points, bands at 117 k-points, spin-polarised): 2.1 min on 16 vCPUs (Intel Xeon).", "r²SCAN single point with density of states (15 atoms, 100 k-points, 800-point k-mesh for the density of states, spin-polarised): 61 s on 16 vCPUs (Intel Xeon).", "r²SCAN+SOC single point with density of states (15 atoms, 100 k-points, 800-point k-mesh for the density of states): 6.8 min on 16 vCPUs (Intel Xeon).", "Together these used 11 vCPU-hours."]}}